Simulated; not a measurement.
{"material": "WC on GaN(0001)", "family": "contacts to nitride semiconductors", "design": {"semiconductor": "GaN", "face": "(0001)", "contact": "WC"}, "name": "WC on GaN(0001)", "semiconductor": "GaN", "semiconductor_face": "(0001)", "contact": "WC", "contact_structure": "WC type", "contact_space_group": "P-6m2", "spin": "none, so any magnetic order is left out", "terminating_element": null, "segregated_element": null, "method": "Periodic cells of alternating semiconductor and contact, each with two interfaces and its own orientation of the contact, which takes the strain. The learned potential PET-MAD chose each cell's endings and arrangement. Our DFT code then relaxed all but the semiconductor's middle in r²SCAN (PAW, 480 eV). A barrier joins r²SCAN's Fermi level to the bulk's HSE06 band edges through the electrostatic potential in that middle, with spin–orbit coupling in the valence edge. It is the named face's, and the interface energy is the mean of that face's and the opposite one's. The interface energy is against the bulk semiconductor and the strained contact, whose strain energy is the learned potential's, at the chemical potentials given, which are in the middle of any range that is left free, and against the pure element for any added atoms. That with no reservoir has each cell at the potentials that favour it least, of those that the two crystals allow. A relaxation has settled once its forces are under 0.12 eV/Å and the next step promises under 0.03 eV, or once they are under 0.35 eV/Å and two steps have gained under 0.03 eV.", "check_against_measurements": {"summary": "This method failed its comparison with measurements on such contacts. Against published electron barriers of 13 contacts on GaN and AlN, it was 1.16 eV off (root mean square), though studies of n-type and p-type layers differ by more than that among themselves. Within one study, the difference between two contacts was 1.00 eV off, which is worse than the 0.42 eV of predicting none. AlGaN₂, BN, most compounds and interface energies are unchecked. That comparison came before the search was made to favour stoichiometric faces, and a rerun of most of its cases was still worse than predicting none. The calculated gaps of GaN and AlN are 3.15 and 5.61 eV, against a measured 3.43 (Liu et al., MRS Proceedings) and 6.02 (Physical Review B 82, 075208, 2010). So these values are this method's, and aren't known to be a real contact's.", "properties": {}}, "notes": ["with one cell, the barrier is that of the arrangement found, and another search could give a different one", "on this polar face the barrier is rough, as the potential's slope in the semiconductor's middle is followed in a straight line to the face", "every interface is clean and at 0 K; the search lets the outer 3 to 4 Å of each crystal mix, which for a reactive metal can take up most or all of the contact, as that may be only 11 Å thick", "the search is short and can miss the lowest arrangement, and the barriers have no image lowering or band bending", "the k-mesh is shifted to leave out the zone's centre, so states at a band's very edge aren't sampled; a negative barrier means that the Fermi level lies in the band, and its size is rough", "VASP supplied the band edges' small steps from the k-mesh to the true extrema, and the spin–orbit shift", "in choosing the cells, any more or less N than a stoichiometric face has was priced at whichever end of the semiconductor's range of chemical potentials favours it least", "the search could add or remove outer atoms, so the element that meets the contact needn't be the one that usually ends this face"], "caution": "Some of these results are doubtful; see the notes after them.", "electron_barrier_eV": 0.77, "hole_barrier_eV": 2.38, "hse06_band_gap_eV": 3.15, "interface_energy_J_per_m2": 2.08, "interface_energy_with_no_reservoir_J_per_m2": 3.0, "values_are": "means over the cells", "cells_without_a_result": 0, "barrier_standard_error_eV": 0.27, "barrier_standard_error_is": "from the 0.27 eV by which such a contact's cells usually scatter", "chemical_potentials_against_the_elements_eV": {"Ga": -0.65, "N": -0.65, "W": -0.23, "C": -0.23}, "cells": [{"contact_face": "(0001)", "contact_strains_percent": [-3.5, -3.5], "area_angstrom2": 61.6, "formula": "C37Ga61N69W45", "electron_barrier_eV": 0.77, "hole_barrier_eV": 2.38, "interface_energy_J_per_m2": 2.08, "rough_electron_barrier_at_the_opposite_face_eV": 0.79, "k_mesh": [4, 4, 1], "largest_force_eV_per_angstrom": 0.114, "relaxation_settled": true, "thickest_mixed_layer_angstrom": 0.1, "contact_atoms": 82, "contact_atoms_over_3.6_angstrom_from_the_semiconductors": 50, "structure_from_the_learned_potential": {"lattice_angstrom": [[-1.594, 8.284, 0.0], [-6.377, -5.523, 0.0], [2.477, 2.546, 37.787]], "species": ["W", "W", "W", "W", "W", "W", "W", "W", "W", "C", "C", "C", "C", "C", "C", "C", "C", "C", "W", "W", "W", "W", "W", "W", "W", "W", "W", "N", "N", "N", "N", "N", "Ga", "Ga", "Ga", "Ga", "Ga", "N", "N", "N", "N", "N", "N", "N", "Ga", "Ga", "Ga", "Ga", "Ga", "Ga", "Ga", "N", "N", "N", "N", "N", "N", "N", "Ga", "Ga", "Ga", "Ga", "Ga", "Ga", "Ga", "N", "N", "N", "N", "N", "N", "N", "Ga", "Ga", "Ga", "Ga", "Ga", "Ga", "Ga", "N", "N", "N", "N", "N", "N", "N", "Ga", "Ga", "Ga", "Ga", "Ga", "Ga", "Ga", "N", "N", "N", "N", "N", "N", "N", "Ga", "Ga", "Ga", "Ga", "Ga", "Ga", "Ga", "N", "N", "N", "N", "N", "N", "N", "Ga", "Ga", "Ga", "Ga", "Ga", "Ga", "Ga", "N", "N", "N", "N", "N", "N", "N", "Ga", "Ga", "Ga", "Ga", "Ga", "Ga", "Ga", "N", "N", "N", "N", "N", "N", "Ga", "Ga", "Ga", "Ga", "Ga", "Ga", "Ga", "N", "C", "N", "N", "N", "N", "N", "N", "N", "N", "W", "W", "W", "W", "W", "W", "W", "W", "W", "C", "C", "C", "C", "C", "C", "C", "C", "C", "W", "W", "W", "W", "W", "W", "W", "W", "W", "C", "C", "C", "C", "C", "C", "C", "C", "C", "W", "W", "W", "W", "W", "W", "W", "W", "W", "C", "C", "C", "C", "C", "C", "C", "C", "C"], "cartesian_positions_angstrom": [[-2.48, 2.362, -15.162], [-3.014, 5.124, -15.17], [-6.729, -1.319, -15.166], [-4.602, 0.525, -15.158], [-7.261, 1.445, -15.168], [-5.139, 3.284, -15.168], [-6.197, -4.082, -15.161], [-4.07, -2.239, -15.16], [-1.946, -0.398, -15.158], [-1.949, 3.907, -13.726], [-1.411, 1.134, -13.705], [-2.48, 6.644, -13.727], [-6.189, 0.206, -13.721], [-4.079, 2.059, -13.714], [-4.612, 4.811, -13.714], [-5.659, -2.544, -13.705], [-3.544, -0.699, -13.689], [-6.743, 2.979, -13.7], [-2.486, 2.377, -12.319], [-6.736, -1.311, -12.307], [-3.023, 5.101, -12.258], [-7.264, 1.414, -12.291], [-4.062, -2.236, -12.272], [-4.602, 0.569, -12.25], [-5.164, 3.279, -12.286], [-6.195, -4.052, -12.222], [-1.918, -0.426, -12.228], [-1.416, 1.178, -11.011], [-2.408, 6.622, -10.994], [-3.523, -0.622, -10.89], [-5.676, -2.496, -10.996], [-6.229, 0.166, -10.862], [-4.54, 4.376, -10.061], [-2.92, 1.142, -9.886], [-6.188, 2.274, -10.046], [-1.769, 4.914, -10.006], [-5.047, -1.154, -9.802], [-6.359, 1.885, -8.184], [-3.166, 1.77, -8.113], [-1.596, 4.648, -8.149], [-4.732, 4.594, -8.158], [-4.82, -0.942, -7.983], [-6.353, -3.677, -8.057], [-1.622, -0.902, -8.044], [-0.072, 0.046, -7.529], [-1.52, 2.745, -7.518], [-3.151, -0.077, -7.364], [-3.196, 5.607, -7.457], [-6.402, 0.06, -7.448], [-4.744, 2.747, -7.47], [-4.813, -2.847, -7.43], [-4.758, -2.766, -5.488], [-6.388, 0.016, -5.519], [-3.204, 0.005, -5.449], [-4.776, 2.759, -5.537], [0.012, -0.007, -5.517], [-1.604, 2.776, -5.539], [-3.19, 5.51, -5.508], [-6.379, -3.69, -4.891], [-1.601, 4.598, -4.869], [-4.794, -0.925, -4.858], [-6.386, 1.858, -4.867], [-1.576, -0.92, -4.873], [-3.179, 1.851, -4.864], [-4.772, 4.6, -4.859], [-6.377, -3.682, -2.917], [-1.594, 4.602, -2.917], [-4.783, -0.92, -2.917], [-6.377, 1.841, -2.917], [-1.594, -0.92, -2.917], [-3.188, 1.841, -2.917], [-4.783, 4.602, -2.917], [-4.783, -2.761, -2.277], [-6.377, 0.0, -2.277], [-3.188, 0.0, -2.277], [-4.783, 2.761, -2.277], [0.0, 0.0, -2.277], [-1.594, 2.761, -2.277], [-3.188, 5.522, -2.277], [-4.783, -2.761, -0.32], [-6.377, 0.0, -0.32], [-3.188, 0.0, -0.32], [-4.783, 2.761, -0.32], [0.0, 0.0, -0.32], [-1.594, 2.761, -0.32], [-3.188, 5.522, -0.32], [-6.377, -3.682, 0.32], [-1.594, 4.602, 0.32], [-4.783, -0.92, 0.32], [-6.377, 1.841, 0.32], [-1.594, -0.92, 0.32], [-3.188, 1.841, 0.32], [-4.783, 4.602, 0.32], [-6.377, -3.682, 2.277], [-1.594, 4.602, 2.277], [-4.783, -0.92, 2.277], [-6.377, 1.841, 2.277], [-1.594, -0.92, 2.277], [-3.188, 1.841, 2.277], [-4.783, 4.602, 2.277], [-4.783, -2.761, 2.917], [-6.377, 0.0, 2.917], [-3.188, 0.0, 2.917], [-4.783, 2.761, 2.917], [0.0, 0.0, 2.917], [-1.594, 2.761, 2.917], [-3.188, 5.522, 2.917], [-4.789, -2.772, 4.877], [-6.384, 0.004, 4.879], [-3.19, -0.001, 4.917], [-4.79, 2.77, 4.877], [0.01, 0.0, 4.877], [-1.588, 2.763, 4.879], [-3.191, 5.514, 4.879], [-6.379, -3.688, 5.522], [-1.595, 4.602, 5.516], [-4.815, -0.942, 5.472], [-6.372, 1.843, 5.522], [-1.561, -0.937, 5.473], [-3.192, 1.878, 5.473], [-4.788, 4.606, 5.522], [-1.597, 4.601, 7.468], [-4.785, 4.603, 7.476], [-6.378, 1.839, 7.476], [-6.381, -3.683, 7.476], [-4.796, -0.94, 7.476], [-3.202, 1.86, 7.475], [-1.574, -0.921, 7.476], [-3.191, -0.001, 7.698], [-6.387, 0.006, 8.123], [-1.588, 2.765, 8.123], [-3.192, 5.513, 8.124], [-7.95, 2.773, 8.15], [-4.787, -2.788, 8.15], [-4.807, 2.776, 8.15], [-6.367, -0.011, 10.051], [-1.615, 2.752, 10.051], [-3.191, 5.539, 10.052], [-7.939, 2.757, 10.085], [-4.808, -2.792, 10.085], [-4.804, 2.794, 10.086], [-1.599, 4.601, 10.697], [-4.802, 4.653, 10.835], [-6.419, -3.721, 10.833], [-6.328, 1.826, 10.835], [-1.427, -0.998, 10.865], [-4.94, -1.03, 10.865], [-3.212, 2.027, 10.864], [-3.192, -0.002, 11.183], [-3.188, -0.002, 12.594], [-4.307, 5.488, 12.613], [-5.847, 0.982, 12.613], [-1.006, 1.808, 12.614], [-1.595, 4.599, 12.624], [-3.657, 2.718, 12.634], [-6.377, 3.679, 12.613], [-2.192, 7.326, 12.634], [-5.311, -1.768, 12.635], [-5.825, -3.367, 13.895], [-6.928, 2.158, 13.895], [-4.784, 3.963, 13.896], [-6.387, -0.585, 13.898], [-2.094, 3.058, 13.899], [-2.68, 5.803, 13.898], [-3.726, -1.551, 13.913], [-4.262, 1.237, 13.913], [-1.579, 0.307, 13.913], [-3.188, -0.003, 15.358], [-1.594, 4.599, 15.364], [-6.377, 3.678, 15.368], [-2.132, 7.347, 15.377], [-3.705, 2.758, 15.378], [-5.859, 0.926, 15.377], [-5.322, -1.832, 15.378], [-4.251, 5.503, 15.378], [-1.049, 1.845, 15.378], [-3.72, -1.535, 16.806], [-6.379, -0.612, 16.807], [-2.122, 3.066, 16.807], [-2.659, 5.824, 16.806], [-1.595, 0.305, 16.806], [-5.844, -3.374, 16.806], [-4.251, 1.225, 16.807], [-6.912, 2.147, 16.806], [-4.782, 3.984, 16.806], [-1.062, 1.839, 18.264], [-3.189, -0.002, 18.261], [-2.128, 7.362, 18.263], [-5.314, -1.841, 18.264], [-4.253, 5.521, 18.264], [-1.595, 4.6, 18.265], [-6.378, 3.68, 18.264], [-3.719, 2.758, 18.263], [-5.846, 0.92, 18.264], [-1.595, 0.307, 19.716], [-3.721, -1.534, 19.718], [-2.658, 5.828, 19.715], [-5.846, -3.375, 19.717], [-4.784, 3.987, 19.713], [-2.126, 3.067, 19.717], [-6.91, 2.148, 19.714], [-4.252, 1.227, 19.715], [-6.377, -0.614, 19.715], [-1.063, 1.84, 21.178], [-3.188, -0.001, 21.174], [-2.127, 7.363, 21.172], [-5.315, -1.841, 21.176], [-4.254, 5.522, 21.172], [-1.595, 4.601, 21.175], [-6.378, 3.681, 21.17], [-3.72, 2.761, 21.173], [-5.848, 0.919, 21.173]]}, "structure_relaxed_in_r2scan": {"lattice_angstrom": [[-1.594, 8.284, 0.0], [-6.377, -5.523, 0.0], [2.467, 2.569, 37.675]], "species": ["W", "W", "W", "W", "W", "W", "W", "W", "W", "C", "C", "C", "C", "C", "C", "C", "C", "C", "W", "W", "W", "W", "W", "W", "W", "W", "W", "N", "N", "N", "N", "N", "Ga", "Ga", "Ga", "Ga", "Ga", "N", "N", "N", "N", "N", "N", "N", "Ga", "Ga", "Ga", "Ga", "Ga", "Ga", "Ga", "N", "N", "N", "N", "N", "N", "N", "Ga", "Ga", "Ga", "Ga", "Ga", "Ga", "Ga", "N", "N", "N", "N", "N", "N", "N", "Ga", "Ga", "Ga", "Ga", "Ga", "Ga", "Ga", "N", "N", "N", "N", "N", "N", "N", "Ga", "Ga", "Ga", "Ga", "Ga", "Ga", "Ga", "N", "N", "N", "N", "N", "N", "N", "Ga", "Ga", "Ga", "Ga", "Ga", "Ga", "Ga", "N", "N", "N", "N", "N", "N", "N", "Ga", "Ga", "Ga", "Ga", "Ga", "Ga", "Ga", "N", "N", "N", "N", "N", "N", "N", "Ga", "Ga", "Ga", "Ga", "Ga", "Ga", "Ga", "N", "N", "N", "N", "N", "N", "Ga", "Ga", "Ga", "Ga", "Ga", "Ga", "Ga", "N", "C", "N", "N", "N", "N", "N", "N", "N", "N", "W", "W", "W", "W", "W", "W", "W", "W", "W", "C", "C", "C", "C", "C", "C", "C", "C", "C", "W", "W", "W", "W", "W", "W", "W", "W", "W", "C", "C", "C", "C", "C", "C", "C", "C", "C", "W", "W", "W", "W", "W", "W", "W", "W", "W", "C", "C", "C", "C", "C", "C", "C", "C", "C"], "cartesian_positions_angstrom": [[-2.47, 2.342, -15.16], [-3.003, 5.094, -15.16], [-6.72, -1.345, -15.149], [-4.596, 0.497, -15.154], [-7.25, 1.42, -15.165], [-5.127, 3.257, -15.163], [-6.184, -4.104, -15.153], [-4.057, -2.268, -15.148], [-1.937, -0.42, -15.158], [-1.929, 3.872, -13.694], [-1.396, 1.127, -13.69], [-2.471, 6.628, -13.707], [-6.179, 0.177, -13.705], [-4.055, 2.027, -13.705], [-4.601, 4.779, -13.678], [-5.65, -2.565, -13.68], [-3.536, -0.726, -13.683], [-6.726, 2.954, -13.685], [-2.48, 2.339, -12.328], [-6.715, -1.336, -12.303], [-3.001, 5.092, -12.289], [-7.259, 1.398, -12.32], [-4.044, -2.267, -12.281], [-4.582, 0.533, -12.292], [-5.144, 3.212, -12.288], [-6.172, -4.069, -12.242], [-1.92, -0.431, -12.268], [-1.431, 1.189, -11.031], [-2.4, 6.677, -11.004], [-3.495, -0.586, -10.87], [-5.641, -2.537, -10.989], [-6.207, 0.206, -10.814], [-4.542, 4.367, -10.087], [-2.252, 0.41, -9.557], [-6.06, 2.168, -10.052], [-1.792, 4.97, -10.034], [-5.039, -1.127, -9.849], [-6.361, 1.886, -8.157], [-3.139, 1.714, -8.159], [-1.625, 4.687, -8.157], [-4.752, 4.615, -8.161], [-4.844, -0.947, -8.001], [-6.391, -3.67, -8.054], [-1.683, -0.781, -8.086], [-0.013, 0.07, -7.493], [-1.578, 2.749, -7.544], [-3.278, -0.012, -7.266], [-3.23, 5.633, -7.514], [-6.421, 0.056, -7.454], [-4.704, 2.738, -7.521], [-4.834, -2.842, -7.46], [-4.773, -2.765, -5.497], [-6.391, 0.02, -5.514], [-3.217, 0.003, -5.389], [-4.77, 2.768, -5.553], [0.0, -0.008, -5.508], [-1.614, 2.791, -5.536], [-3.2, 5.551, -5.551], [-6.393, -3.676, -4.898], [-1.614, 4.616, -4.884], [-4.819, -0.937, -4.846], [-6.374, 1.862, -4.875], [-1.582, -0.915, -4.856], [-3.185, 1.875, -4.858], [-4.778, 4.609, -4.881], [-6.377, -3.682, -2.917], [-1.594, 4.602, -2.917], [-4.783, -0.92, -2.917], [-6.377, 1.841, -2.917], [-1.594, -0.92, -2.917], [-3.188, 1.841, -2.917], [-4.783, 4.602, -2.917], [-4.783, -2.761, -2.277], [-6.377, 0.0, -2.277], [-3.188, 0.0, -2.277], [-4.783, 2.761, -2.277], [0.0, 0.0, -2.277], [-1.594, 2.761, -2.277], [-3.188, 5.522, -2.277], [-4.783, -2.761, -0.32], [-6.377, 0.0, -0.32], [-3.188, 0.0, -0.32], [-4.783, 2.761, -0.32], [0.0, 0.0, -0.32], [-1.594, 2.761, -0.32], [-3.188, 5.522, -0.32], [-6.377, -3.682, 0.32], [-1.594, 4.602, 0.32], [-4.783, -0.92, 0.32], [-6.377, 1.841, 0.32], [-1.594, -0.92, 0.32], [-3.188, 1.841, 0.32], [-4.783, 4.602, 0.32], [-6.377, -3.682, 2.277], [-1.594, 4.602, 2.277], [-4.783, -0.92, 2.277], [-6.377, 1.841, 2.277], [-1.594, -0.92, 2.277], [-3.188, 1.841, 2.277], [-4.783, 4.602, 2.277], [-4.783, -2.761, 2.917], [-6.377, 0.0, 2.917], [-3.188, 0.0, 2.917], [-4.783, 2.761, 2.917], [0.0, 0.0, 2.917], [-1.594, 2.761, 2.917], [-3.188, 5.522, 2.917], [-4.787, -2.771, 4.869], [-6.381, 0.003, 4.869], [-3.188, -0.001, 4.898], [-4.788, 2.769, 4.868], [0.01, -0.001, 4.868], [-1.589, 2.762, 4.869], [-3.189, 5.517, 4.869], [-6.379, -3.688, 5.534], [-1.594, 4.601, 5.526], [-4.811, -0.942, 5.489], [-6.372, 1.842, 5.534], [-1.562, -0.935, 5.489], [-3.192, 1.874, 5.489], [-4.786, 4.605, 5.534], [-1.594, 4.6, 7.46], [-4.781, 4.603, 7.472], [-6.375, 1.838, 7.473], [-6.38, -3.684, 7.472], [-4.793, -0.942, 7.474], [-3.201, 1.858, 7.474], [-1.572, -0.921, 7.474], [-3.189, -0.002, 7.739], [-6.388, 0.004, 8.147], [-1.584, 2.766, 8.148], [-3.187, 5.509, 8.147], [-7.945, 2.773, 8.176], [-4.784, -2.795, 8.173], [-4.808, 2.776, 8.175], [-6.367, -0.018, 10.056], [-1.613, 2.758, 10.058], [-3.179, 5.536, 10.055], [-7.929, 2.751, 10.092], [-4.81, -2.803, 10.088], [-4.799, 2.8, 10.091], [-1.594, 4.6, 10.723], [-4.801, 4.667, 10.868], [-6.424, -3.736, 10.868], [-6.308, 1.822, 10.868], [-1.419, -1.002, 10.891], [-4.938, -1.043, 10.884], [-3.211, 2.026, 10.888], [-3.193, -0.002, 11.143], [-3.199, -0.018, 12.584], [-4.302, 5.505, 12.608], [-5.834, 0.977, 12.612], [-1.022, 1.805, 12.612], [-1.594, 4.604, 12.632], [-3.662, 2.729, 12.637], [-6.376, 3.685, 12.597], [-2.183, 7.335, 12.638], [-5.316, -1.774, 12.633], [-5.825, -3.368, 13.883], [-6.927, 2.156, 13.883], [-4.787, 3.967, 13.883], [-6.382, -0.589, 13.895], [-2.1, 3.055, 13.898], [-2.68, 5.808, 13.894], [-3.727, -1.549, 13.899], [-4.257, 1.244, 13.901], [-1.58, 0.313, 13.9], [-3.189, 0.001, 15.347], [-1.595, 4.601, 15.346], [-6.378, 3.679, 15.348], [-2.134, 7.352, 15.357], [-3.708, 2.76, 15.359], [-5.857, 0.928, 15.358], [-5.322, -1.832, 15.359], [-4.253, 5.506, 15.359], [-1.05, 1.844, 15.36], [-3.72, -1.532, 16.757], [-6.38, -0.611, 16.759], [-2.122, 3.068, 16.761], [-2.66, 5.824, 16.758], [-1.598, 0.304, 16.76], [-5.844, -3.374, 16.758], [-4.25, 1.224, 16.761], [-6.913, 2.147, 16.757], [-4.783, 3.984, 16.757], [-1.061, 1.837, 18.218], [-3.189, -0.001, 18.223], [-2.128, 7.361, 18.221], [-5.313, -1.842, 18.218], [-4.255, 5.52, 18.22], [-1.595, 4.601, 18.221], [-6.378, 3.681, 18.22], [-3.721, 2.758, 18.218], [-5.847, 0.921, 18.222], [-1.596, 0.306, 19.641], [-3.72, -1.535, 19.64], [-2.658, 5.828, 19.635], [-5.846, -3.376, 19.639], [-4.784, 3.986, 19.637], [-2.126, 3.065, 19.64], [-6.91, 2.146, 19.638], [-4.25, 1.226, 19.642], [-6.377, -0.614, 19.637], [-1.065, 1.834, 21.101], [-3.189, -0.004, 21.103], [-2.13, 7.358, 21.1], [-5.313, -1.844, 21.101], [-4.255, 5.519, 21.095], [-1.598, 4.597, 21.097], [-6.382, 3.674, 21.098], [-3.72, 2.757, 21.1], [-5.847, 0.916, 21.095]]}}], "notes_on_the_results": {"notes": ["in cell 1 the two interfaces together hold much more N than the semiconductor's formula gives, as the search could add and remove atoms; a real contact with less N to draw on could have another barrier", "the search could add or remove atoms at the chemical potentials given, as if from a reservoir, and the interface energy includes what that gained; had the two crystals been their only source, with pure elements left over, the same cells would give 3.00 J/m², or less if those elements reacted in turn"]}, "run_times": ["structure search with the learned potential PET-MAD, 8 runs (87 to 213 atoms): 508 to 1,351 s each on 16 vCPUs (AMD EPYC).", "r²SCAN relaxation in our DFT code (212 atoms): 314 s on 16 vCPUs (AMD EPYC).", "r²SCAN single point in our DFT code (212 atoms): 1,487 s on 16 vCPUs (AMD EPYC)."]}